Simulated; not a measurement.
{"formula": "C13H13BrO3S", "space_group": "P-1", "property": "band gap", "method": {"name": "HSE06, without phonons or spin–orbit coupling, but for the values that name the coupling", "program": "dft", "known_error": "In our tests on crystals of molecules or rare-gas atoms, HSE06's gap was 2 to 4.6 eV narrower than our G₀W₀'s and 3.8 narrower than one measured band gap, though 0.3 above one edge of absorption."}, "notes": ["HSE06's band edges were sought on its k-mesh, at points where the ground state's bands lie at or near their edges, and where its own levels pointed to a narrower gap. So a place that symmetry doesn't fix is usually taken from those bands, and is only rough.", "Coordinates of k are in the reciprocal axes of the conventional cell."], "structure": {"cell": {"a": 7.313, "b": 9.872, "c": 9.888, "alpha": 98.41, "beta": 101.9, "gamma": 109.57}, "sites": [["C", "2i", 0.0591, 0.155, 0.1399], ["C", "2i", 0.0807, 0.6163, 0.8264], ["C", "2i", 0.086, 0.6228, 0.1846], ["C", "2i", 0.0968, 0.4738, 0.8126], ["C", "2i", 0.1147, 0.4073, 0.1619], ["C", "2i", 0.1132, 0.2511, 0.5394], ["C", "2i", 0.1356, 0.8695, 0.8471], ["C", "2i", 0.1586, 0.7829, 0.1927], ["C", "2i", 0.1889, 0.2964, 0.1438], ["C", "2i", 0.2108, 0.7586, 0.8307], ["C", "2i", 0.2953, 0.3896, 0.6211], ["C", "2i", 0.3033, 0.521, 0.5561], ["C", "2i", 0.3115, 0.8768, 0.3303], ["H", "2i", 0.0267, 0.7298, 0.4655], ["H", "2i", 0.0292, 0.8166, 0.178], ["H", "2i", 0.1101, 0.0642, 0.1279], ["H", "2i", 0.1078, 0.1575, 0.5873], ["H", "2i", 0.1206, 0.2219, 0.4302], ["H", "2i", 0.1748, 0.5519, 0.563], ["H", "2i", 0.2286, 0.8096, 0.1069], ["H", "2i", 0.2958, 0.4923, 0.4436], ["H", "2i", 0.3396, 0.3189, 0.1322], ["H", "2i", 0.3626, 0.7808, 0.8217], ["H", "2i", 0.4331, 0.3675, 0.6253], ["H", "2i", 0.4415, 0.6175, 0.6085], ["H", "2i", 0.4515, 0.0775, 0.4369], ["O", "2i", 0.2167, 0.5536, 0.1691], ["O", "2i", 0.348, 0.0179, 0.3431], ["O", "2i", 0.392, 0.8248, 0.4195], ["S", "2i", 0.3115, 0.4336, 0.8122], ["Br", "2i", 0.3009, 0.0668, 0.8515]], "relaxed_in": "r²SCAN+rVV10", "starting_structure": "a measured one from the Crystallography Open Database"}, "values": {"band_gap_eV": 4.37, "gap_type": "indirect, but nearly direct", "valence_top_at": "near k = (−0.42, 0.63, 0.12)", "conduction_bottom_at": "zone-boundary point k = (0, 0.5, 0)", "least_direct_gap_eV": 4.39, "least_direct_gap_at": "zone-boundary point k = (0, 0.5, 0)", "band_gap_with_spin_orbit_eV": 4.37}, "ground_state": {"method": "r²SCAN+rVV10", "program": "dft", "energy_above_hull_meV_per_atom": 183, "band_gap_eV": 3.51, "magnetic_order": "none"}, "notes_on_the_results": {"notes": ["Spin–orbit coupling doesn't change the gap in r²SCAN on this structure, and so is taken not to change HSE06's."]}, "run_times": {"this_property": ["HSE06 single point with band energies (62 atoms, 12 k-points, bands at 8 k-points): 50 s on 32 vCPUs (Intel Xeon).", "r²SCAN single point, 2 runs (62 atoms): 14 s (18 k-points) and 34 s (72 k-points) on 16 vCPUs (Intel Xeon).", "r²SCAN single point with band energies, 3 runs (62 atoms, 18 k-points): from 25 s (bands at 25 k-points) to 74 s (bands at 80 k-points) on 16 vCPUs (Intel Xeon), summing to 2.2 min.", "r²SCAN+SOC single point with band energies (62 atoms, 18 k-points, with a search for the band edges over many further k-points): 50 s on 16 vCPUs (Intel Xeon).", "Together these used 89 vCPU-minutes.", "Of these, the runs added for a study of the band edges with spin–orbit coupling (methods run: r²SCAN, r²SCAN+SOC) used 62 vCPU-minutes.", "A calculation may also rest on runs that weren't added for it."]}}